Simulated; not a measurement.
{"formula": "Sc5HfCu6", "space_group": "Cmmm", "property": "electric field gradients and quadrupole couplings", "method": {"name": "r²SCAN", "program": "dft", "known_error": "In our tests on 74 crystals, 83 quadrupole couplings of various elements lay typically 10% from the measured ones, and within 25% four times in five, though small ones can be far off."}, "notes": ["The gradients are for atoms at rest. Vzz is the tensor's principal value of largest size. A coupling is the size of eQVzz/h, for the isotope's tabulated quadrupole moment Q (Stone, IAEA, INDC(NDS)-0833, 2021). A site's number counts its element's sites in the structure's order.", "Spin–orbit coupling is left out, which can move the gradients at and beside Hf. In our tests it moved some heavy elements' by next to nothing, and Bi's in Bi₂Se₃ by over half."], "caution": "Some of these results are doubtful; see the notes after them.", "values": {"sites": {"Sc1": {"Vzz_1e21_V_per_m2": -1.46, "asymmetry": 0.44, "isotope": "45Sc", "quadrupole_coupling_size_MHz": 7.79, "highest_NQR_line_MHz": 1.64}, "Sc2": {"Vzz_1e21_V_per_m2": 0.31, "asymmetry": 0.79, "isotope": "45Sc", "quadrupole_coupling_size_MHz": 1.63, "highest_NQR_line_MHz": 0.326}, "Sc3": {"Vzz_1e21_V_per_m2": 0.55, "asymmetry": 0.1, "isotope": "45Sc", "quadrupole_coupling_size_MHz": 2.93, "highest_NQR_line_MHz": 0.628}, "Hf": {"Vzz_1e21_V_per_m2": 1.11, "asymmetry": 0.97, "isotope": "177Hf", "quadrupole_coupling_size_MHz": 90.3, "highest_NQR_line_MHz": 17.4}, "Cu1": {"Vzz_1e21_V_per_m2": -0.35, "asymmetry": 0.36, "Vzz_axis": "along c (towards a neighbouring Cu)", "isotope": "63Cu", "quadrupole_coupling_size_MHz": 1.85, "highest_NQR_line_MHz": 0.947}, "Cu2": {"Vzz_1e21_V_per_m2": -0.47, "asymmetry": 0.39, "Vzz_axis": "at 21° to its shortest bond (to Hf)", "isotope": "63Cu", "quadrupole_coupling_size_MHz": 2.49, "highest_NQR_line_MHz": 1.27}}}, "structure": {"cell": {"a": 4.571, "b": 13.713, "c": 6.486}, "sites": [["Sc", "2a", 0, 0, 0], ["Sc", "4i", 0, 0.3328, 0], ["Sc", "4j", 0, 0.3314, 0.5], ["Hf", "2d", 0, 0, 0.5], ["Cu", "4l", 0, 0.5, 0.2666], ["Cu", "8n", 0, 0.1629, 0.2544]], "relaxed_in": "r²SCAN", "starting_structure": "a calculated one from the Alexandria database"}, "ground_state": {"method": "r²SCAN", "program": "dft", "energy_above_hull_meV_per_atom": 13, "magnetic_order": "none"}, "notes_on_the_results": {"notes": ["At Cu1, a coarser mesh of k-points changes the gradient by 12%.", "At Cu2, a coarser mesh of k-points changes the gradient by 14%.", "By Löwdin's projections, Cu1's d orbitals hold 9.66 electrons, and dxy + dx²−y² − (dxz + dyz)/2 − dz² is 0.00, with z along the axis of Vzz; Cu2's d orbitals hold 9.67 electrons, and dxy + dx²−y² − (dxz + dyz)/2 − dz² is +0.01, with z along the axis of Vzz. These counts move charge from anions to cations, so they compare only between sites with like neighbours, and to about 0.03 electron. A positive imbalance makes Vzz more positive, but uneven p orbitals, which aren't counted, often outweigh it.", "At Sc1, Sc2, Sc3 and Hf, a coarser mesh of k-points may change the gradient by up to a quarter, or by 0.04 × 10²¹ V/m² where it is small.", "Where the asymmetry is near 1, Vzz's sign and axis say little."]}, "run_times": {"this_property": ["r²SCAN single point with electric field gradients (12 atoms, 900 k-points): 33 s on 16 vCPUs (AMD EPYC).", "r²SCAN single point with electric field gradients (12 atoms, 432 k-points): 55 s on 4 vCPUs (AMD EPYC).", "r²SCAN single point (12 atoms, 432 k-points): 75 s on 4 vCPUs (AMD EPYC).", "Together these used 17 vCPU-minutes."]}}